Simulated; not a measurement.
{"formula": "K2CeCdO4", "space_group": "P2/m", "property": "electric field gradients and quadrupole couplings", "method": {"name": "r²SCAN", "program": "dft", "known_error": "In our tests on 74 crystals, 83 quadrupole couplings of various elements lay typically 10% from the measured ones, and within 25% four times in five, though small ones can be far off."}, "notes": ["The gradients are for atoms at rest. Vzz is the tensor's principal value of largest size. A coupling is the size of eQVzz/h, for the isotope's tabulated quadrupole moment Q (Stone, IAEA, INDC(NDS)-0833, 2021). A site's number counts its element's sites in the structure's order.", "Spin–orbit coupling is left out, which can move the gradients at and beside Ce. In our tests it moved some heavy elements' by next to nothing, and Bi's in Bi₂Se₃ by over half.", "The remaining notes are on the crystal's structure and ground state.", "The gap of an oxide of Zn, Cd, In or tetravalent Sn in r²SCAN is often half the real one."], "values": {"sites": {"K1": {"Vzz_1e21_V_per_m2": -4.3, "asymmetry": 0.15, "Vzz_axis": "at 38° to its shortest bond (to O)", "isotope": "39K", "quadrupole_coupling_size_MHz": 6.26, "highest_NQR_line_MHz": 3.14}, "K2": {"Vzz_1e21_V_per_m2": -3.32, "asymmetry": 0.17, "Vzz_axis": "at 48° to its shortest bond (to O)", "isotope": "39K", "quadrupole_coupling_size_MHz": 4.84, "highest_NQR_line_MHz": 2.43}, "Ce": {"Vzz_1e21_V_per_m2": 18.1, "asymmetry": 0.18}, "Cd": {"Vzz_1e21_V_per_m2": 6.05, "asymmetry": 0.35}, "O1": {"Vzz_1e21_V_per_m2": 1.53, "asymmetry": 0.42, "isotope": "17O", "quadrupole_coupling_size_MHz": 0.95, "highest_NQR_line_MHz": 0.276}, "O2": {"Vzz_1e21_V_per_m2": -2.78, "asymmetry": 0.45, "isotope": "17O", "quadrupole_coupling_size_MHz": 1.72, "highest_NQR_line_MHz": 0.498}}}, "structure": {"cell": {"a": 5.881, "b": 3.546, "c": 6.525, "beta": 108.47}, "sites": [["K", "1a", 0, 0, 0], ["K", "1e", 0.5, 0.5, 0], ["Ce", "1f", 0, 0.5, 0.5], ["Cd", "1g", 0.5, 0, 0.5], ["O", "2m", 0.214, 0, 0.6962], ["O", "2n", 0.2534, 0.5, 0.3094]], "relaxed_in": "r²SCAN", "starting_structure": "a calculated one from the Alexandria database"}, "ground_state": {"method": "r²SCAN", "program": "dft", "energy_above_hull_meV_per_atom": 23, "magnetic_order": "none"}, "run_times": {"this_property": ["r²SCAN single point with electric field gradients (8 atoms, 280 k-points): 39 s on 4 vCPUs (Intel Xeon)."]}}